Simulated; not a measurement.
{"film": "Mo", "face": "Mo(321)", "precursor": "Mo(PhEt)2", "co_reactants": ["O2"], "abbreviations": {"PhEt": "ethylbenzene, C8H10"}, "about": "A calculated cycle of thermal atomic layer deposition (ALD), in growth on one face of the film itself, so it says nothing of nucleation on another material. Its values are calculated, and use a measurement only where they say so. The precursor and the process may never have been tried, and volatility wasn't calculated. * marks an adsorbed species, (g) a gas and (s) a solid. Formulas show which atoms are joined, and no multiple bonds.", "caveat": "In rev-vdW-DF2's tests of this slab with Cl, CO and an adatom, a finer k-mesh than the energies' moved an energy of adsorption by up to 0.02 eV (0.9%), a wider cell (where the site was the same) by 0.010 eV (0.5%), and more held layers by 0.007 eV (0.4%), where the percentages are of those energies' mean size.", "series": ["Thermal ALD on Mo(321) with O2, in which the metal's precursor changes", "Thermal ALD on Mo(321) from Mo(PhEt)2, in which the co-reactant changes", "Thermal ALD from Mo(PhEt)2 and O2, in which the film or its face changes"], "conditions": "Mo(PhEt)2 at 10 Pa for 2 s, then O2 at 100 Pa for 10 s, each followed by 5 s in vacuum.", "method": {"slab": "The slab was cut from the crystal at rev-vdW-DF2's lattice (a = 3.149 Å), and is 8.2 Å thick, with its lowest 45% of atoms held. It has narrow (110) terraces, between close-packed steps.", "dft": "Plane-wave PAW DFT in our DFT code. Each adsorbed fragment and each step was calculated alone on a slab about 11 to 14 Å wide. Learned potentials proposed poses and paths, and rev-vdW-DF2 gave the structures and the adsorbates' harmonic vibrations. r²SCAN+rVV10, optB88-vdW and RPBE are single points on those. optB88-vdW is close kin to rev-vdW-DF2, so their agreement shows little. RPBE has no dispersion, and can leave a molecule unbound on those structures, which acts as a false barrier to its landing, so its kinetics means little for bulky precursors.", "network": "The steps were listed by rule: the loss of each ligand, the scissions of small fragments, chosen transfers of H and of ligands, and the ways to volatile products. A step outside that list may be faster. A metal complex or silane that any of our cycles doses is taken only in the pose in which it lands, even where a step makes it on the face. Some have a form that is lower by 0.2 to about 2 eV, so such a step can be far too slow. A larger ligand breaks down only by the one or two routes that a rough search with the learned potential PET-MAD found easiest, and takes H in one order. That choice matters: for one Ru precursor, adding other cycles' carbon fragments cut the growth 7 to 600 times, and the precursor's own deposition thousands of times.", "rates": "Harmonic transition-state theory, on the adsorbates' own modes less a saddle's lowest, with those under 50 cm⁻¹ raised to that, and ideal gases with their full entropy. There's no tunnelling, and equivalent paths count once. Diffusion and a molecule's landing in its adsorbed state are assumed to have no barrier. An atom joins or leaves a solid, with no barrier, as a bare adatom. On a flat face a lone one usually lies well above the solid, so the last ligand may leave more easily at a real step or island. A metal atom can also do so with one of the face's O, as at a kink, and in a further run with one halogen. Either can give etching, which may or may not be real. Where DFT's layers of a compound film's own elements, or of Al or Zn, gather into islands, atoms also pass straight between those and the solids, which can speed etching as well as growth, though a step's values are a lone adatom's. Other atoms first have to leave theirs.", "simulation": "Our own mean-field rate equations, with 15 sites a nm² and nothing fitted to measurements, ran from the clean face for up to 100 cycles. Residues can go on building up for thousands, so even a growth that isn't marked as still changing may later fall, or stop. By-products never return, one with a metal, Si or B but no C or H leaves no faster than its vapour pressure in that functional allows (where it isn't also a reactant, and the calculated solids and 100 Pa of O2 can make it up; RPBE's is often many powers of ten above the others', and can give false etching), and the face keeps its structure. In a cycle, residues stay on top and block the face, and a solid that their chemical potentials favour is only noted. The precursor was also run by itself, on the steps that all its cycles on this face share, and once more with its metal's carbides, nitrides, oxides and phosphides free to grow and one atomic layer of the film within reach. Any carbon of its own can also become graphite, with no barrier, in a third such run, and in no other. In those three its own O, and its N except on a nitride, are crowded as its other fragments are. No other solid has a surface of its own, so the model can miss the growth of an oxide that ends a real window. The cycles ended sooner only where they repeated exactly, or were very slow to integrate. Any others are marked as still changing if their deposit varied by over 5% plus 0.005 atoms a nm² in the last 30, unless they swing. A swing's mean can depend on the time steps. Bare foreign adatoms that are under 1e-20 a site name no solid, unless the face also holds islands of them, or bare carbon chains.", "crowding": "A fragment's binding weakens as in DFT's layers of it, or of one with the same two or more atoms other than H, and steeply beyond the densest, which a small cell can make too sharp for a large ligand. Any other, and NH3, is raised by the layer's spreading pressure times its van der Waals footprint, and if it's volatile by at most its binding. Any attraction in DFT's layers is left out, unless single atoms gather into islands. A gas with a calculated vapour pressure counts as volatile above 1e-4 Pa, a sharp switch that can itself start or stop the growth. Only this cycle's own layers lend their curves, so another cycle on this face may crowd the same fragment differently. A molecule that may lie on top of the layer takes almost no room, so one that evaporates slowly can pile up past a layer. A metal complex's saddle is raised as its reactants are, and any other by the mean of its two sides. There are no hydrogen bonds between unlike species, so NH3 and H2O are hindered too much. In 5678 of our rev-vdW-DF2 calculations of a fragment or a saddle in a layer of another, made after this rule was chosen, the mean rise was 0.52 eV, and 0.80 eV by this rule, whose mean error was 0.50 eV (77% of the rises' mean size). 40% of those layers were of O, CO, Cl or F, and 75% on pure metals. A full layer can jam, since a step's products need their whole size in it, which can give a false lack of growth. Growth can be very sensitive to those sizes: making one residue 7% smaller cut one cycle's a hundredfold, and giving fragments that differ only in H their own sizes, in place of one, moved some onsets by over 200 K, in several functionals alike. The model also assumes that H crowds only H, that bare metal atoms crowd only each other, that a co-reactant's own O, N, halogen, Si, B, Al or Zn species crowd only each other (but for O beside a halide or oxide precursor), and that all the rest crowd each other. In DFT's layers those groups do crowd each other. The assumption stands in for a real layer's defects and for reactions on top of it, so the groups' amounts can add up to more than a real face holds. One further run has a single group. Where a layer was calculated in two cells, and its lone fragment binds more strongly in the wider one than in the narrower, that gain is left out, as is any smaller repulsion."}, "checks_against_measurements": ["This model missed our pass mark against published processes (70% of each outcome right, and temperatures within 50 K, better than guessing their median and 75% in order). So did an earlier version, whose cases guided its changes. It ran at its own doses, on flat faces, and is fitted to no case, but wasn't built blind to any. Growth counted, self-limited or not, at any temperature that the paper tried, unless one foreign solid stayed favoured. The figures are rev-vdW-DF2's. Its new cases are too few for a pass. Of 6 processes that grew the metal, it grew it in 3, but all of those are just old cases with one more dose. In 6 that grew an oxide or a nitride, it grew no metal, but nothing else either. For 7 precursors, its temperatures of decomposition were a mean 219 K from the published ones (42% of the absolute temperature; +162 K with its sign), or 120 K (23%; +40 K) if their carbon can become graphite, against 85 K for guessing their median. Many of the published ones are only upper bounds, and one is disputed. On the old cases, which are no test of the changes, it grew the metal in 19 of the 24 that did (RPBE in 4, and rev-vdW-DF2 in 2 if every adsorbate crowds every other), and wrongly in 3 of the 11 that didn't. It was off by 78 K (16%; +58 K) in 18 lowest reported temperatures of growth, against 47 K for guessing, and by 267 K (50%; +255 K) in 8 of decomposition, or 126 K (24%; +37 K) with graphite, against 86 K. Temperatures outside 50 to 650 °C count as those ends, and without graphite 9 of the 15 precursors didn't decompose below 650 °C. Most of the processes that grew the metal burn the ligands of Ru, Rh or Ir, and none confirms the model's growth from a chloride, or of a silicide or an aluminide.", "The model also missed our pass mark on published processes for Co, Cu, Ni, Pt, W and four nitrides, with no silicide or aluminide among them. They were listed beforehand, but the model was then changed after runs on closely related cycles, and a few weren't calculated. In rev-vdW-DF2 it grew the metal in 13 of 15 that did (7 if every adsorbate crowds every other, and 4 in RPBE), though two of those were only a Cu precursor's own decomposition. The count stayed at 13 until more of nitrogen's steps were added, which made it 14, but that came after these results had been seen, so the gain is no test. It grew the metal in just 2 of 12 more that had been set aside as poorer tests. It grew a conducting nitride in 2 of 10 that did, and only from 450 °C. Of 28 that gave an oxide, another nitride or nothing, it wrongly grew the conductor in 11 (4 with that crowding), and nothing in 14. With O₂ or O₃ as the only co-reactant, all 12 processes of Co, Cu, Ni and W really gave oxides, but it gave the metal in 7. It was off by a mean 122 K (23% of the absolute temperature; +89 K with its sign) in 11 lowest reported temperatures of growth, most of all on the nitrides, against 79 K for guessing their median. In 11 temperatures of decomposition, many only bounds and none on Cu or Ni, it was off by 264 K (51%; +264 K), or 135 K (26%; +84 K) with graphite, against 66 K. Those figures count as 650 °C the 2 that didn't grow below that, and the 7 that didn't decompose (1 with graphite).", "Against the tabulated enthalpies of 26 whole reactions of 12 precursors (halides, carbonyls and RuO₄), for each molecule of precursor, the mean absolute error was 1.57 eV (47% of the mean size) in rev-vdW-DF2, 1.59 (47%) in r²SCAN+rVV10, 1.94 (57%) in optB88-vdW and 1.76 (52%) in RPBE. Every one was too far uphill in every method, so the methods' spread doesn't show this error. VASP repeated three of them in all but RPBE, and was a further 0.05 to 0.36 eV uphill (2% to 13% of the error). In rev-vdW-DF2, 93 differences between them of over 0.3 eV (5.1 on average) were 15% off, and 95% had the right sign. So rev-vdW-DF2 missed our pass mark (0.5 eV and 15%). For 3 that burn two precursors' ligands, the mean absolute error was 5.53 eV (8.9% of the mean size) in rev-vdW-DF2, 4.46 (7.1%) in r²SCAN+rVV10, 5.67 (9.1%) in optB88-vdW and 4.88 (7.8%) in RPBE. So rev-vdW-DF2 missed our pass mark (the same).", "Against 15 barriers of small molecules on Ru, Rh, Ir and NiAl, derived from measurements (three are those of functionals that match molecular beams, one of them RPBE), the mean absolute error was 0.41 eV (46% of the mean size) in rev-vdW-DF2, 0.50 (55%) in r²SCAN+rVV10, 0.35 (39%) in optB88-vdW and 0.16 (18%) in RPBE. On average rev-vdW-DF2 put the 7 from the gas 0.56 eV (77%) too low, the 5 splittings on the surface 0.29 eV (31%) too low and the 3 recombinations 0.28 eV (22%) too high. In rev-vdW-DF2, 29 differences between them of over 0.2 eV (0.87 on average) were 58% off, and 86% had the right sign. So rev-vdW-DF2 missed our pass mark (0.2 eV and 25%, with differences under 50% off and 85% right in sign). RPBE met it. Trends between faces are barely tested. No measured case had a halogen, a precursor or a large ligand, or was on Mo or a silicide.", "Against 9 binding energies of H, O and small molecules on Ru, Rh and Ir, derived from measurements, the mean absolute error was 0.33 eV (29% of the mean size) in rev-vdW-DF2, 0.49 (43%) in r²SCAN+rVV10, 0.33 (29%) in optB88-vdW and 0.29 (25%) in RPBE. In rev-vdW-DF2, all of them were too strong. RPBE's error is mostly that of NH₃ and two alkanes, which it binds too weakly or not at all. In rev-vdW-DF2, 7 differences between them of over 0.2 eV (0.61 on average) were 25% off, and 100% had the right sign. So rev-vdW-DF2 missed our pass mark (0.2 eV and 25%, with differences under 50% off and 85% right in sign). Trends between faces are barely tested. No measured case had a halogen, a precursor or a large ligand, or was on Mo or a compound."], "this_network": {"fragments": 78, "steps": {"with a saddle": 138, "with no saddle on their lowest proposed path": 3, "with an estimated top": 1}, "layers": 11}, "how_steps_are_given": "All are for the bare face, and count from reactants that lie apart, so crowding changes them. A rate is the constant times each reactant's coverage, and a landing's is for one site at its dose's pressure. The bonds and the prefactor are rev-vdW-DF2's, and the prefactor goes with the electronic barrier at 300 °C. The lists of fastest steps rank only scissions, chosen transfers and desorption, and not additions or most other reverse steps, which may be faster.", "cycle": {"simulation": "rev-vdW-DF2's at 375 °C", "outcome": "self-limited growth", "its last cycle's balance for each Mo atom, to two figures, without traces but with side reactions, which an endless supply of gas can make huge": "Mo(PhEt)2(g) + 0.83 O2(g) → Mo(s) + 1.5 PhEt(g) + 0.36 cyclo[C(CHCH2)CHCHCHCHCH](g) + 0.72 CO2(g) + 0.21 CO(g) + 0.95 H2(g)", "doubt": "On a real face they may stay, or react in another way.", "route": "One closed route along that cycle's net flows, for one unit of Mo. Others run beside it, so its net reaction needn't be the balance. On balance this route takes up no O2.", "net": {"reaction": "Mo(PhEt)2(g) → Mo(s) + 2 PhEt(g)", "electronic energy, and free energy at 200, 300 and 400 °C with each gas at 1 bar, in eV": {"rev-vdW-DF2": [-1.35, -2.31, -2.52, -2.72], "r²SCAN+rVV10": [-1.34, -2.31, -2.51, -2.71], "optB88-vdW": [-1.43, -2.4, -2.6, -2.8], "RPBE": [-1.84, -2.81, -3.01, -3.21]}, "agreement": "The functionals agree on the sign at 300 °C, where they differ by up to 0.50 eV, or 19% of its mean size.", "by_other_methods": {"about": "Enthalpy at 298 K, partly from measurement. The gases and the solid's free atoms are in each method, in Gaussians, with rev-vdW-DF2's vibrations. The atoms condense by their elements' measured enthalpies of sublimation (CRC Handbook, 2000), and a compound forms from its elements in rev-vdW-DF2. It has no spin–orbit coupling, whose lowering of a heavy atom would put deposition further downhill. No rate or simulation uses it. Against the tabulated enthalpies of 12 reductions of gaseous halides and oxides by H₂, the mean absolute error was 0.46 eV (20% of the mean size) in ωB97M-V, 0.55 (23%) in ωB97M(2) and 0.35 (15%) in CCSD(T). So ωB97M-V missed our pass mark (0.5 eV and 15%). On the 26 reactions by which the slabs' methods were checked, the mean absolute error was 0.72 eV (21% of the mean size) in ωB97M-V, 0.85 (25%) in ωB97M(2) and 0.32 (9.4%) in CCSD(T). On the 3 that burn ligands, the mean absolute error was 1.68 eV (2.7% of the mean size) in ωB97M-V, 1.68 (2.7%) in ωB97M(2) and 0.32 (2.1%) in CCSD(T) (on the 1 that gave a value). No scored case had Rh or Ir.", "enthalpy_at_25_°C_eV": {"CCSD(T)": -1.45, "ωB97M-V": -2.01, "ωB97M(2)": -1.09}}}, "doses": [{"dose": "Mo(PhEt)2", "sum": "Mo(PhEt)2(g) → Mo(s) + 2 PhEt(g)", "steps": [{"step": "Mo(PhEt)2(g) → Mo(PhEt)2*", "rev-vdW-DF2": [-5.75, 0.0, 3.7, 3.6, 3.6], "r²SCAN+rVV10": [-6.38, 0.0, 3.7, 3.6, 3.6], "optB88-vdW": [-5.53, 0.0, 3.7, 3.6, 3.6], "RPBE": [-2.89, 0.0, 3.7, 3.6, 3.6]}, {"step": "Mo(PhEt)2* → Mo(PhEt)* + PhEt*", "rev-vdW-DF2": [-0.47, 0.33, 9.3, 10.0, 10.4], "r²SCAN+rVV10": [-0.58, 0.38, 8.8, 9.6, 10.1], "optB88-vdW": [-0.36, 0.26, 10.0, 10.6, 10.9], "RPBE": [-0.09, 0.27, 9.9, 10.5, 10.9], "bonds_at_the_saddle": "Mo–C 3.25 Å", "log10_prefactor": 12.9}, {"step": "PhEt* → PhEt(g)", "times": "2", "rev-vdW-DF2": [2.62, 2.62, -10.0, -5.0, -1.6], "r²SCAN+rVV10": [3.01, 3.01, -14.1, -8.4, -4.5], "optB88-vdW": [2.41, 2.41, -7.8, -3.2, 0.0], "RPBE": [0.84, 0.84, 9.0, 10.7, 11.8], "log10_prefactor": 18.0}, {"step": "MoO(PhEt)* → MoO* + PhEt*", "rev-vdW-DF2": [0.06, 0.74, 4.3, 5.7, 6.8], "r²SCAN+rVV10": [0.05, 0.82, 3.4, 5.0, 6.2], "optB88-vdW": [0.05, 0.62, 5.5, 6.8, 7.7], "RPBE": [-0.15, 0.52, 6.6, 7.7, 8.4], "bonds_at_the_saddle": "Mo–C 3.21 Å", "log10_prefactor": 12.3}, {"step": "MoO* → Mo(s) + O*, as at a kink, with no saddle by assumption", "reaction_energy_eV": {"rev-vdW-DF2": -0.34, "r²SCAN+rVV10": -0.37, "optB88-vdW": -0.3, "RPBE": -0.28}}, {"step": "Mo(PhEt)* + O* → MoO(PhEt)*", "rev-vdW-DF2": [-0.08, 3.2, 4.9, 6.0], "r²SCAN+rVV10": [-0.07, 0.95, 2.5, 4.3, 5.5], "optB88-vdW": [-0.12, 0.85, 3.5, 5.1, 6.2], "RPBE": [-0.1, 0.79, 4.1, 5.6, 6.7], "bonds_at_the_saddle": "Mo–O 3.13 Å", "log10_prefactor": 12.6}]}]}, "competing_reactions": {"fastest_steps_of_each_reactant_and_ligand": {"Mo(PhEt)2*": [{"step": "Mo(PhEt)2* → Mo(PhEt)* + PhEt*", "values": "as above"}, {"step": "Mo(PhEt)2* → Mo(cyclo[C(CHCH3)CHCHCHCHCH])(PhEt)* + H*", "rev-vdW-DF2": [-0.76, 0.42, 9.4, 9.9, 10.3], "r²SCAN+rVV10": [-0.94, 0.43, 9.2, 9.8, 10.2], "optB88-vdW": [-0.68, 0.51, 8.4, 9.1, 9.6], "RPBE": [-0.1, 0.77, 5.7, 6.8, 7.7], "bonds_at_the_saddle": "C–H 1.57 Å", "log10_prefactor": 13.6}, {"step": "Mo(PhEt)2* + O* → Mo(cyclo[C(CHCH3)CHCHCHCHCH])(PhEt)* + OH*", "rev-vdW-DF2": [0.02, 1.41, -1.0, 1.3, 3.0], "r²SCAN+rVV10": [-0.09, 1.45, -1.4, 1.0, 2.8], "optB88-vdW": [0.1, 1.4, -0.9, 1.4, 3.1], "RPBE": [0.56, 1.76, -4.7, -1.7, 0.5], "bonds_at_the_saddle": "C–H 1.62 Å, H–O 1.08 Å", "log10_prefactor": 13.8}, {"step": "Mo(PhEt)2* → Mo(PhEt)2(g)", "rev-vdW-DF2": [5.75, 5.75, -44.2, -33.4, -25.8], "r²SCAN+rVV10": [6.38, 6.38, -50.9, -38.9, -30.5], "optB88-vdW": [5.53, 5.53, -41.9, -31.5, -24.2], "RPBE": [2.89, 2.89, -13.7, -8.2, -4.4], "log10_prefactor": 17.2}], "O2*": [{"step": "O2* → 2 O*", "note": "Its lowest proposed path had no saddle. Any further barrier is the height of a pose on that path over the lowest one.", "rev-vdW-DF2": [-4.68, 0.0, 13.0, 13.1, 13.1], "r²SCAN+rVV10": [-4.94, 0.0, 13.0, 13.1, 13.1], "optB88-vdW": [-4.68, 0.0, 13.0, 13.1, 13.1], "RPBE": [-4.44, 0.0, 13.0, 13.1, 13.1], "log10_prefactor": 13.1}, {"step": "O2* → O2(g)", "rev-vdW-DF2": [3.82, 3.82, -23.7, -16.7, -11.8], "r²SCAN+rVV10": [3.92, 3.92, -24.7, -17.6, -12.6], "optB88-vdW": [3.86, 3.86, -24.1, -17.1, -12.1], "RPBE": [3.13, 3.13, -16.4, -10.7, -6.7], "log10_prefactor": 16.9}], "PhEt*": [{"step": "PhEt* → cyclo[C(CHCH3)CHCHCHCHCH]* + H*", "rev-vdW-DF2": [-0.94, 0.18, 11.9, 12.1, 12.3], "r²SCAN+rVV10": [-1.07, 0.19, 11.8, 12.0, 12.2], "optB88-vdW": [-0.92, 0.19, 11.9, 12.1, 12.2], "RPBE": [-0.8, 0.29, 10.8, 11.2, 11.5], "bonds_at_the_saddle": "C–H 1.44 Å", "log10_prefactor": 13.7}, {"step": "PhEt* + O* → cyclo[C(CHCH3)CHCHCHCHCH]* + OH*", "rev-vdW-DF2": [-0.16, 1.14, 1.4, 3.3, 4.7], "r²SCAN+rVV10": [1.19, 0.8, 2.9, 4.3], "optB88-vdW": [-0.15, 1.16, 1.2, 3.2, 4.6], "RPBE": [-0.14, 1.26, 0.1, 2.2, 3.8], "bonds_at_the_saddle": "C–H 1.44 Å, H–O 1.20 Å", "log10_prefactor": 13.3}, {"step": "PhEt* → PhEt(g)", "values": "as above"}]}, "the_precursor_alone": {"gases_given_off_less_taken_up_per_nm2": {"H2(g)": 7.8, "Mo(PhEt)2(g)": -0.78}, "left_on_each_nm2": {"C2*": 5.0, "C*": 2.4}, "one_of_its_routes": "Mo(PhEt)2(g) → Mo(s) + 10 H2(g) + 8 C2*", "steps": [{"step": "Mo(PhEt)2(g) → Mo(PhEt)2*", "values": "as above"}, {"step": "Mo(PhEt)2* → Mo(PhEt)* + PhEt*", "values": "as above"}, {"step": "Mo(PhEt)* → Mo(cyclo[C(CHCH3)CHCHCHCHCH])* + H*", "rev-vdW-DF2": [-0.58, 0.34, 10.0, 10.6, 11.0], "r²SCAN+rVV10": [-0.63, 0.43, 9.1, 9.8, 10.4], "optB88-vdW": [-0.69, 0.27, 10.7, 11.2, 11.5], "RPBE": [0.1, 12.5, 12.7, 12.8], "bonds_at_the_saddle": "C–H 1.49 Å", "log10_prefactor": 13.6}, {"step": "Mo(cyclo[C(CHCH3)CHCHCHCHCH])* → Mo* + cyclo[C(CHCH3)CHCHCHCHCH]*", "note": "Its lowest proposed path had no saddle. Any further barrier is the height of a pose on that path over the lowest one.", "rev-vdW-DF2": [-0.19, 10.9, 11.2, 11.4], "r²SCAN+rVV10": [-0.25, 0.2, 11.1, 11.4, 11.6], "optB88-vdW": [-0.11, 0.29, 10.2, 10.6, 10.9], "RPBE": [0.05, 0.45, 8.4, 9.2, 9.7], "log10_prefactor": 13.1}, {"step": "PhEt* → cyclo[C(CHCH3)CHCHCHCHCH]* + H*", "values": "as above"}, {"step": "cyclo[C(CHCH3)CHCHCHCHCH]* → cyclo[C(CHCH2)CHCHCHCHCH]* + H*", "times": "2", "rev-vdW-DF2": [-0.49, 0.36, 10.1, 10.5, 10.9], "r²SCAN+rVV10": [-0.61, 0.34, 10.3, 10.7, 11.0], "optB88-vdW": [-0.43, 0.42, 9.4, 10.0, 10.4], "RPBE": [-0.31, 0.41, 9.5, 10.1, 10.5], "bonds_at_the_saddle": "C–H 1.48 Å", "log10_prefactor": 13.7}, {"step": "cyclo[C(CHCH2)CHCHCHCHCH]* → cyclo[C(CHCH)CHCHCHCHCH]* + H*", "times": "2", "rev-vdW-DF2": [-0.24, 0.84, 6.2, 7.5, 8.4], "r²SCAN+rVV10": [-0.31, 5.8, 7.2, 8.1], "optB88-vdW": [-0.19, 0.97, 4.9, 6.4, 7.4], "RPBE": [-0.16, 1.17, 2.8, 4.6, 5.9], "bonds_at_the_saddle": "C–H 1.72 Å", "log10_prefactor": 14.9}, {"step": "cyclo[C(CHCH)CHCHCHCHCH]* → cyclo[C(CHCH)CCHCHCHCH]* + H*", "times": "2", "rev-vdW-DF2": [-0.2, 0.78, 6.3, 7.4, 8.2], "r²SCAN+rVV10": [-0.21, 0.84, 5.6, 6.9, 7.8], "optB88-vdW": [-0.09, 0.94, 4.6, 6.0, 7.0], "RPBE": [0.13, 1.14, 2.4, 4.3, 5.6], "bonds_at_the_saddle": "C–H 1.62 Å", "log10_prefactor": 14.3}, {"step": "cyclo[C(CHCH)CCHCHCHCH]* → cyclo[C(CHCH)CCCHCHCH]* + H*", "times": "2", "rev-vdW-DF2": [-0.97, 0.15, 12.4, 12.6, 12.7], "r²SCAN+rVV10": [-1.05, 0.16, 12.4, 12.5, 12.7], "optB88-vdW": [-0.99, 0.18, 12.1, 12.3, 12.5], "RPBE": [-1.05, 0.16, 12.4, 12.6, 12.7], "bonds_at_the_saddle": "C–H 1.44 Å", "log10_prefactor": 13.9}, {"step": "cyclo[C(CHCH)CCCHCHCH]* → cyclo[C(CHC)CCCHCHCH]* + H*", "times": "2", "rev-vdW-DF2": [-0.5, 0.44, 9.8, 10.4, 10.9], "r²SCAN+rVV10": [-0.57, 0.49, 9.3, 10.0, 10.6], "optB88-vdW": [-0.52, 0.46, 9.6, 10.3, 10.8], "RPBE": [-0.54, 0.47, 9.5, 10.2, 10.7], "bonds_at_the_saddle": "C–H 1.68 Å", "log10_prefactor": 14.3}, {"step": "cyclo[C(CHC)CCCHCHCH]* → cyclo[C(CC)CCCHCHCH]* + H*", "times": "2", "rev-vdW-DF2": [-0.19, 1.03, 3.6, 5.3, 6.5], "r²SCAN+rVV10": [-0.28, 1.06, 3.2, 5.0, 6.2], "optB88-vdW": [-0.2, 1.04, 3.4, 5.2, 6.4], "RPBE": [-0.18, 1.07, 3.0, 4.9, 6.1], "bonds_at_the_saddle": "C–H 1.68 Å", "log10_prefactor": 14.3}, {"step": "cyclo[C(CC)CCCHCHCH]* → CCHCHCHC(C)CC*", "times": "2", "rev-vdW-DF2": [0.15, 4.9, 6.4, 7.5], "r²SCAN+rVV10": [0.03, 0.86, 5.1, 6.6, 7.7], "optB88-vdW": [0.21, 0.97, 4.0, 5.7, 6.9], "RPBE": [4.9, 6.4, 7.5], "bonds_at_the_saddle": "C–C 2.07 Å", "log10_prefactor": 14.2}, {"step": "CCHCHCHC(C)CC* → CCHCHCHCC* + C2*", "times": "2", "rev-vdW-DF2": [-0.79, 0.34, 9.9, 10.5, 11.0], "r²SCAN+rVV10": [-0.86, 0.36, 9.7, 10.3, 10.8], "optB88-vdW": [-0.79, 0.35, 9.8, 10.4, 10.9], "RPBE": [-0.87, 0.34, 9.8, 10.5, 10.9], "bonds_at_the_saddle": "C–C 1.95 Å", "log10_prefactor": 13.5}, {"step": "CCHCHCHCC* → CCCHCHCC* + H*", "times": "2", "rev-vdW-DF2": [-0.13, 0.95, 4.9, 6.4, 7.4], "r²SCAN+rVV10": [-0.28, 1.01, 4.2, 5.8, 7.0], "optB88-vdW": [-0.16, 1.0, 4.4, 5.9, 7.1], "RPBE": [-0.32, 1.06, 3.7, 5.4, 6.6], "bonds_at_the_saddle": "C–H 1.71 Å", "log10_prefactor": 14.7}, {"step": "CCCHCHCC* → CCCHCCC* + H*", "times": "2", "rev-vdW-DF2": [0.08, 1.0, 3.7, 5.3, 6.5], "r²SCAN+rVV10": [0.0, 1.02, 3.5, 5.2, 6.3], "optB88-vdW": [0.1, 1.1, 2.7, 4.5, 5.7], "RPBE": [0.23, 1.23, 1.3, 3.4, 4.8], "bonds_at_the_saddle": "C–H 1.52 Å", "log10_prefactor": 14.2}, {"step": "CCCHCCC* → CHCCC* + C2*", "times": "2", "rev-vdW-DF2": [-0.64, 0.66, 7.1, 8.1, 8.9], "r²SCAN+rVV10": [-0.7, 0.68, 6.9, 8.0, 8.8], "optB88-vdW": [-0.49, 0.84, 5.2, 6.6, 7.6], "RPBE": [-0.47, 0.85, 5.1, 6.5, 7.5], "bonds_at_the_saddle": "C–C 1.93 Å", "log10_prefactor": 14.0}, {"step": "CHCCC* → CHC* + C2*", "times": "2", "rev-vdW-DF2": [-0.75, 0.38, 9.3, 10.0, 10.5], "r²SCAN+rVV10": [-0.92, 0.38, 9.3, 10.0, 10.5], "optB88-vdW": [-0.83, 0.37, 9.4, 10.1, 10.5], "RPBE": [-0.84, 0.39, 9.2, 9.9, 10.4], "bonds_at_the_saddle": "C–C 1.95 Å", "log10_prefactor": 13.3}, {"step": "CHC* → C2* + H*", "times": "2", "rev-vdW-DF2": [-0.21, 0.73, 6.6, 7.7, 8.6], "r²SCAN+rVV10": [-0.31, 0.73, 6.5, 7.7, 8.5], "optB88-vdW": [-0.24, 0.76, 6.2, 7.4, 8.3], "RPBE": [-0.24, 0.77, 6.1, 7.3, 8.2], "bonds_at_the_saddle": "C–H 1.43 Å", "log10_prefactor": 14.1}, {"step": "2 H* → H2*", "times": "10", "rev-vdW-DF2": [1.09, 1.13, 1.6, 3.8, 5.3], "r²SCAN+rVV10": [1.22, 1.23, 0.1, 2.6, 4.3], "optB88-vdW": [1.1, 1.15, 1.4, 3.6, 5.1], "RPBE": [1.1, 1.13, 1.5, 3.7, 5.2], "bonds_at_the_saddle": "H–H 1.11 Å", "log10_prefactor": 13.7}, {"step": "H2* → H2(g)", "times": "10", "rev-vdW-DF2": [0.44, 0.44, 10.3, 11.0, 11.5], "r²SCAN+rVV10": [0.57, 0.57, 8.9, 9.9, 10.5], "optB88-vdW": [0.41, 0.41, 10.6, 11.3, 11.8], "RPBE": [0.27, 0.27, 12.1, 12.5, 12.8], "log10_prefactor": 14.9}, {"step": "Mo* → Mo(s)", "reaction_energy_eV": {"rev-vdW-DF2": -0.52, "r²SCAN+rVV10": -0.58, "optB88-vdW": -0.5, "RPBE": -0.5}}]}, "by_thermodynamics": {"about": "Each reactant's most favourable overall reaction by itself or with the film, whatever its rate, among the calculated solids and this network's gases, by rev-vdW-DF2's free energy at 300 °C.", "Mo(PhEt)2": {"reaction": "31 Mo(s) + Mo(PhEt)2(g) → 16 Mo2C(s) + 10 H2(g)", "electronic energy, and free energy at 200, 300 and 400 °C with each gas at 1 bar, in eV": {"rev-vdW-DF2": [-8.81, -16.41, -17.45, -18.54], "r²SCAN+rVV10": [-7.02, -14.62, -15.66, -16.75], "optB88-vdW": [-8.04, -15.63, -16.67, -17.76], "RPBE": [-4.61, -12.21, -13.25, -14.34]}, "agreement": "The functionals agree on the sign at 300 °C, where they differ by up to 4.20 eV, or 27% of its mean size."}, "O2": {"reaction": "Mo(s) + O2(g) → MoO2(s)", "electronic energy, and free energy at 200, 300 and 400 °C with each gas at 1 bar, in eV": {"rev-vdW-DF2": [-6.27, -5.32, -5.13, -4.94], "r²SCAN+rVV10": [-6.48, -5.53, -5.34, -5.15], "optB88-vdW": [-6.56, -5.61, -5.42, -5.23], "RPBE": [-5.19, -4.23, -4.04, -3.86]}, "agreement": "The functionals agree on the sign at 300 °C, where they differ by up to 1.38 eV, or 28% of its mean size."}}, "decomposition_in_the_gas": {"method": "Single points in Gaussian bases in our DFT code, on PBE0-D3(BJ) structures, for the single steps that a search with the learned potential OrbMol-v2 found likeliest. Saddles have transition-state theory's rates, and bonds that break without one a ceiling, from rejoining at every collision. The rates are for 10 Pa of the vapour in 100 Pa of N2, and are forward ones alone, so less is lost where the products rejoin. Surfaces, chains and routes of several steps aren't counted, and can be far faster. Against 5 measured rates of silanes' and aluminium alkyls' eliminations at high pressure, the rates were off by a mean factor of 18.1 in ωB97M-V, 19.8 in PBE0-D3(BJ) and 86.0 in r²SCAN-D4. As free-energy barriers, in ωB97M-V, 8 differences between them of over 0.2 eV (0.68 on average) were 29% off, and 100% had the right sign. So ωB97M-V missed our pass mark (tenfold, with differences under 50% off and 85% right in sign). No transition metal's rate was checked, nor the slowing at low pressure. These rates aren't in the simulation.", "Mo(PhEt)2": {"fastest_at_400_°C": "Mo(PhEt)2 → Mo(cyclo[C(CH2)CHCHCHCHCH])(PhEt) + CH3", "log10 of a ceiling on the calculated channels' forward rate per second at 200, 300 and 400 °C": {"ωB97M-V": [-14.9, -8.8, -4.5], "PBE0-D3(BJ)": [-14.3, -8.4, -4.2], "r²SCAN-D4": [-11.4, -6.0, -2.1], "ωB97M(2)": [-17.5, -11.0, -6.4]}}, "O2": {"fastest_at_400_°C": "O2 → 2 O", "log10 of a ceiling on the calculated channels' forward rate per second at 200, 300 and 400 °C": {"ωB97M-V": [-48.3, -38.7, -32.0], "PBE0-D3(BJ)": [-49.1, -39.4, -32.5], "r²SCAN-D4": [-51.4, -41.2, -34.1], "ωB97M(2)": [-47.9, -38.4, -31.7], "CCSD(T)": [-45.8, -36.6, -30.2]}}}}, "simulated_growth": {"about": "Simulated every 25 °C. Growth is the metal's atoms a nm² in the last cycle, and counts from 0.15. It's unlimited, as in chemical vapour deposition, if it's over 30 or if a dose of the precursor by itself still deposits over a quarter as much after 200 to 1,900 s of it, on the shared steps, which lack any traps or routes that this cycle's add. That deposit may then still be changing, by tenfold or more. What one reactant deposits otherwise is named at about that share, and etching is a net loss of the metal. Such rates assume an endless supply of gas. Self-limited growth needn't be saturated, since the cycle may clear the residues that stop a reactant by itself. A window is where growth is self-limited, the metal's share of the deposit is within 9 at.% of the film's, the precursor doesn't go on depositing with its residues, and no foreign solid is named. One is named only if it's favoured at the end of every dose (in unlimited growth, of the precursor's), among the elements and the incomplete set of compounds, nearly all binary, that were calculated. The face also has to hold over one atom a nm² of each of its foreign elements, even if only in whole ligands, so a solid may be favoured within a window too. Of several, the one that gains most for each of its atoms is named, though another may be more stable. Wherever growth passed those tests as self-limited, up to five cycles were also run with the precursor's dose 100 times as long, and likewise with that of any co-reactant with Al or Zn. The precursor's part of a deposit is its metal, and that co-reactant's is all the rest. Unless that part was then under 4.5 atoms a nm², or under 7.5 times the usual growth, whole runs followed with the dose 10 and 100 times as long, and one that swings gives its mean. A rise from one length to the next is steep if each usual dose's length adds over 0.15 atoms a nm², and over a quarter of the usual growth. Growth doesn't count as self-limited where that part passes 45 atoms a nm² (80 for the precursor on a metal, with a co-reactant of Si or B, or with one of Al or Zn where the precursor alone deposits under 0.15) with or after a steep rise, even if it then levels off. Where the hundredfold dose gave under 45, but over 13.5 and over 22.5 times the usual growth, a dose 1,000 times as long was run too, which counts only if its own rise is steep. All those runs start from the clean face, which a longer dose can poison sooner, so a rise can be missed. All four functionals put every checked deposition from a halide, a carbonyl or RuO4 too far uphill, by about half of its enthalpy's mean size, so a lack of growth, or etching, may be false even where they agree.", "doubt": "With O2 or O3 alone, all 12 checked published processes of Co, Cu, Ni and W gave oxides, which can't grow in these cycles, so the growth of metallic Mo is probably false. In the model all sites are alike, and each fragment and top has the best place that was found, so on this face every site can act as the step's edge, and the terraces have no paths of their own. As the precursor lands, a ligand already lets go of much of its hold on the metal, so its binding includes that, and its first barriers aren't those of the whole molecule. Whether a search finds such a form is partly chance, and can make similar precursors' binding differ by over 2 eV. The precursor's carbon has no sink in the model's main runs, so any that stays shuts the face, and limits the growth by assumption. A lack of deposition by the precursor alone, or a window's upper end, is therefore no sign that it's stable. Only bare C atoms and chains become graphite, so any other fragments can jam the face, and delay that by over 100 K. That rate is an upper bound, and the pressure can be several powers of ten off, so any etching, onset or end of growth there is unsure. Growth counts as self-limited at 500 to 525 °C in RPBE, though it's unlimited at a lower temperature. Only thresholds tell the two apart, so it may still rise in step with the dose. Near or below the simulated amounts of C* and O*, DFT's layers rebuild the face or react, so their saturation is unsure, and a real face may go on reacting. Whether rev-vdW-DF2 has a window rests on which adsorbates are assumed to crowd each other.", "rev-vdW-DF2": {"outcomes": {"50 to 325 °C": "no growth of Mo, with solid MoO2 favoured", "350 to 450 °C": "self-limited growth", "475 to 650 °C": "unlimited growth, with solid MoC favoured"}, "°C": [100, 150, 200, 250, 300], "Mo in a cycle": [0, 0, 0, 0, 0], "Mo from the precursor alone, with no sink for its carbon": [0, 0, 0, 0, 0, 0], "Mo from the precursor alone, if its residues can form solids, and its carbon graphite, with no barrier": [0, 0, 2.3, 120000, 120000], "atoms a nm² in a cycle with longer doses of Mo(PhEt)2": {"350 °C": {"times as long": [1, 10, 100], "Mo": [24, 41]}}, "C left in broken ligands by its first dose": [12], "at_325_°C_where_the_cycles_give_no_growth": {"left_on_each_nm2": {"O*": 22}, "most_limiting_step": "The face is still slowly filling with C, of which the doses remove less than they bring."}}, "r²SCAN+rVV10": {"outcomes": {"50 to 375 °C": "no growth of Mo, with solid MoO2 favoured", "400 °C": "self-limited growth, with solid MoO2 favoured", "425 to 650 °C": "self-limited growth"}, "°C": [100, 150, 200, 250, 300], "Mo in a cycle": [0, 0, 0, 0, 0, 0], "Mo from the precursor alone, with no sink for its carbon": [0, 0, 0.0057, 0, 0, 0, 0], "Mo from the precursor alone, if its residues can form solids, and its carbon graphite, with no barrier": [0, 0], "atoms a nm² in a cycle with longer doses of Mo(PhEt)2": {"400 °C": {"times as long": [1, 10, 100], "Mo": [9.1]}}, "at_375_°C_where_the_cycles_give_no_growth": {"left_on_each_nm2": {"O*": 22}}}, "optB88-vdW": {"outcomes": {"50 to 300 °C": "no growth of Mo, with solid MoO2 favoured", "325 °C": "growth, with solid MoO2 favoured; the deposit rises steeply with a longer dose of Mo(PhEt)2, to several layers", "350 °C": "unlimited growth, with solid MoC favoured", "375 to 575 °C": "unlimited growth, with solid MoC favoured; the precursor by itself deposits more if its residues can form Mo2C", "600 °C": "unlimited growth, with solid MoC favoured; the precursor by itself deposits more if its residues can form MoC", "625 to 650 °C": "unlimited growth, with solid MoC favoured"}, "°C": [100, 150, 200, 250, 300], "Mo in a cycle": [0, 0, 0, 0, 0], "Mo from the precursor alone, with no sink for its carbon": [0, 0.0067, 0, 0, 0, 0, 0], "the same if its residues can form solids": [0, 0.0067, 0, 0, 0, 0], "Mo from the precursor alone, if its residues can form solids, and its carbon graphite, with no barrier": [0, 120000], "atoms a nm² in a cycle with longer doses of Mo(PhEt)2": {"325 °C": {"times as long": [1, 10, 100], "Mo": [160, 980]}}, "C left in broken ligands by its first dose": [17, 12], "at_300_°C_where_the_cycles_give_no_growth": {"left_on_each_nm2": {"O*": 22}, "most_limiting_step": "The face is still slowly filling with C, of which the doses remove less than they bring."}}, "RPBE": {"outcomes": {"50 to 225 °C": "no growth of Mo, with solid Mo4O11 favoured", "250 to 275 °C": "unlimited growth, with solid Mo2C favoured", "300 to 350 °C": "unlimited growth, with solid Mo2C favoured; the precursor by itself deposits more if its residues can form Mo2C", "375 °C": "etching, with solid Mo4O11 favoured; the precursor by itself deposits more if its residues can form Mo2C", "400 °C": "growth, with solid Mo4O11 favoured; the deposit rises steeply with a longer dose of Mo(PhEt)2, to several layers; the precursor by itself deposits more if its residues can form Mo2C", "425 °C": "unlimited growth, with solid Mo4O11 favoured; the precursor by itself deposits more if its residues can form Mo2C", "450 to 475 °C": "no growth of Mo, with solid Mo4O11 favoured; the precursor by itself deposits more if its residues can form Mo2C", "500 to 525 °C": "self-limited growth, with solid Mo4O11 favoured; the precursor by itself deposits more if its residues can form Mo2C", "550 to 575 °C": "unlimited growth, with solid Mo4O11 favoured; the precursor by itself deposits more if its residues can form Mo2C", "600 to 625 °C": "growth, with solid Mo4O11 favoured; the deposit rises steeply with a longer dose of Mo(PhEt)2, to several layers; the precursor by itself deposits more if its residues can form Mo2C", "650 °C": "unlimited growth, with solid Mo2C favoured; the precursor by itself deposits more if its residues can form Mo2C"}, "°C": [100, 150, 200, 250, 300], "Mo in a cycle": [0, 0, 0, 79000], "Mo from the precursor alone, with no sink for its carbon": [0, 0, 0, 0, 0, 0, 0], "the same if its residues can form solids": [0, 0, 0, 0, 34000, 68000, 120000], "Mo from the precursor alone, if its residues can form solids, and its carbon graphite, with no barrier": [0, 150000, 140000, 130000, 120000, 0, 120000], "atoms a nm² in a cycle with longer doses of Mo(PhEt)2": {"400 °C": {"times as long": [1, 10, 100], "Mo": [2800, 71000]}}, "still_changing_in_the_last_cycle": "350 °C", "C left in broken ligands by its first dose": [15, 15], "at_225_°C_where_the_cycles_give_no_growth": {"left_on_each_nm2": {"MoO3*": 3.5, "O*": 3.3}, "most_limiting_step": "Mo(PhEt)* → Mo(cyclo[C(CHCH3)CHCHCHCHCH])* + H*, in the dose and purge of Mo(PhEt)2. Its barrier on the bare face is 0.10 eV. Made ten times faster both ways, it raises the growth a few cycles later from 1.5e-06 to 2.2e-06, the most of 1 tried that pile up no residue. Over the last 20 of 200 more cycles the mean growth is 1.7e-06 with that haste, and 4.9e-07 without."}}, "rev-vdW-DF2, if every adsorbate crowds every other": {"50 to 125 °C": "no growth of Mo, with solid MoO2 favoured", "150 to 275 °C": "no growth of Mo, with solid C favoured", "300 to 350 °C": "no growth of Mo, with solid MoO2 favoured", "375 to 575 °C": "no growth of Mo, with solid MoO2 favoured; the precursor by itself deposits more if its residues can form Mo2C", "600 to 625 °C": "no growth of Mo, with solid MoO2 favoured", "650 °C": "no growth of Mo, with solid MoO2 favoured; the precursor by itself deposits more if its residues can form MoC"}}, "one_simulated_cycle": {"about": "Only the largest amounts are given.", "doses": [{"dose": "Mo(PhEt)2", "gases_given_off_less_taken_up": {"PhEt(g)": 25, "cyclo[C(CHCH2)CHCHCHCHCH](g)": 5.9, "CO(g)": 3.5}, "left_after_its_purge": {"C*": 7.0, "C2*": 1.3, "MoO2*": 0.24}}, {"dose": "O2", "left_after_its_purge": {"O*": 21, "MoO3*": 0.23}}]}, "simulated_window_up_to_400_°C": {"r²SCAN+rVV10": "none", "optB88-vdW": "none", "RPBE": "none", "rev-vdW-DF2, if every adsorbate crowds every other": "none", "caveat": "Within rev-vdW-DF2's window, a long dose of the precursor by itself favours solid C. It might go on decomposing on that solid, which the model can't show, so a real window may end far lower.", "solids_within_a_cycle": "The model keeps such atoms on top, for another dose to remove, so a real film may be less pure, or that solid.", "self-limited growth, without the window's other conditions": {"r²SCAN+rVV10": "400 °C", "optB88-vdW": "none", "RPBE": "none"}}}